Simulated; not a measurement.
{"formula": "BaIn6Br8", "space_group": "P-3", "property": "relaxed structure and formation energy", "method": {"name": "r²SCAN+rVV10", "program": "dft"}, "notes": ["A learned potential took the relaxation's first steps, and DFT finished it. No distortion of lower symmetry was looked for, except any that an order of spins or orbitals brings, so the crystal may be unstable against one.", "The hull is built from a list of measured and predicted phases of these elements, in the same method. Most of those were relaxed by a learned potential and then loosely by DFT, which in a few left the potential's cell as it was.", "A label such as Br1 counts that element's sites, in the structure's order.", "The formation energy is relative to bcc Ba, fcc In and solid Br₂.", "Our list of phases has no other structure of this formula, so none was compared.", "The gap of a halide in r²SCAN+rVV10 is typically 25 to 35% too narrow, by our tests."], "structure": {"cell": {"a": 11.269, "c": 4.482}, "sites": [["Ba", "1a", 0, 0, 0], ["In", "6g", 0.0974, 0.463, 0.2423], ["Br", "2d", "1/3", "2/3", 0.7471], ["Br", "6g", 0.0643, 0.7702, 0.261]], "relaxed_in": "r²SCAN+rVV10", "before_relaxation": {"source": "a calculated one from the Alexandria database", "space_group": "P-3", "cell": {"a": 11.395, "c": 4.789}, "sites": [["Ba", "1a", 0, 0, 0], ["In", "6g", 0.1075, 0.4615, 0.24], ["Br", "2d", "1/3", "2/3", 0.7502], ["Br", "6g", 0.0495, 0.7608, 0.2564]]}}, "values": {"formation_energy_eV_per_atom": -1.032, "energy_above_hull_meV_per_atom": 73, "cohesive_energy_eV_per_atom": 3.03, "band_gap_eV": 2.09, "gap_is_direct": false, "least_direct_gap_eV": 2.22, "density_g_per_cm3": 4.94, "volume_Å3_per_atom": 32.86, "magnetic_order": "none", "dimensions_of_bonding": 3, "is_polar": false, "nearest_neighbours_Å": {"In–Br": 2.95, "Ba–Br": 3.24}, "neighbours": {"Ba": "6 Br at 3.24 Å", "In": "5 Br at 2.95 to 3.37 Å and 2 In at 3.47 and 3.56 Å [1 more Br at 3.66 Å]", "Br1": "6 In (3 at 3.34 and 3 at 3.37 Å)", "Br2": "3 In (1 at 2.95, 1 at 3.22 and 1 at 3.24 Å) and 1 Ba at 3.24 Å"}, "lowest_mixture_of_other_formulas": [{"formula": "InBr", "space_group": "Cmcm", "share_of_atoms": 0.8, "formation_energy_eV_per_atom": -0.741, "structure_is_from": "the Materials Project"}, {"formula": "BaBr2", "space_group": "Pnma", "share_of_atoms": 0.2, "formation_energy_eV_per_atom": -2.556, "structure_is_from": "the Materials Project"}], "energy_above_that_mixture_meV_per_atom": 73}, "notes_on_the_results": {"notes": ["Through its 6 Br, Ba shares edges with 6 In, and corners with 6 In. Through its 5 Br, In shares edges with 1 Ba and 4 In, and corners with 1 Ba and 8 In (In–Br–In 115 to 136°).", "No moments survive from a start with parallel spins.", "The band gap is indirect, from a point near k = (0, 0, 0.3) to L. The least direct gap lies at a point near k = (0, 0, 0.29). Here k is in the reciprocal axes of the conventional cell."], "on_the_method": {"known_error": "On compounds with a large volume per atom in our tests, it missed measured formation enthalpies by 0.06 eV per atom and volumes by 1.7% on average. Its competing phases and elements may have used any of our builds. Put on one zero, their energies agreed within 0.13 meV per atom in nine of ten, but about one magnetic run in fifty ended in another state."}}, "run_times": {"relaxation_and_ground_state": ["r²SCAN+rVV10 single point (15 atoms, 20 k-points, spin-polarised): 23 s on 4 vCPUs (Intel Xeon).", "r²SCAN+rVV10 relaxation, 2 runs (15 atoms): 14 s (20 k-points, 8 steps) and 27 s (81 k-points, 2 steps) on 16 vCPUs (Intel Xeon).", "r²SCAN+rVV10 single point with band energies, 2 runs (15 atoms, 20 k-points): 12 s (bands at 40 k-points) and 13 s (bands at 52 k-points) on 16 vCPUs (Intel Xeon).", "Together these used 19 vCPU-minutes."]}}